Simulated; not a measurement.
{"formula": "CsNa2BO3", "space_group": "Pmmn", "property": "band gap under pressure", "method": {"name": "r²SCAN, from cells of slightly less and more volume with the shape and atoms relaxed, at 0 K", "program": "dft", "known_error": "In our tests of r²SCAN on nine mostly stiff crystals without moments, the gap's dE/d ln V was on average 1.0 eV from the measured one and its dE/dP 7 meV per GPa, though a soft crystal's error per GPa can be many times that."}, "notes": ["The remaining notes are on the crystal's structure and ground state.", "The gap in r²SCAN is typically 20 to 30% too narrow, by our tests."], "structure": {"origin_choice": 2, "cell": {"a": 5.791, "b": 6.227, "c": 5.576}, "sites": [["Cs", "2a", 0.25, 0.25, 0.13], ["Na", "4e", 0.25, 0.5184, 0.6398], ["B", "2b", 0.25, 0.75, 0.2194], ["O", "2b", 0.25, 0.75, 0.9719], ["O", "4f", 0.544, 0.25, 0.6497]], "relaxed_in": "r²SCAN", "starting_structure": "a measured one from the Crystallography Open Database"}, "values": {"gap_slope_with_pressure_meV_per_GPa": 135, "gap_slope_with_log_volume_eV": -7.26, "least_direct_gap_slope_with_log_volume_eV": -6.84, "hydrostatic_bulk_modulus_GPa": 53.6}, "ground_state": {"method": "r²SCAN", "program": "dft", "energy_above_hull_meV_per_atom": 0, "band_gap_eV": 4.26, "magnetic_order": "none"}, "notes_on_the_results": {"notes": ["With 2% less and more volume (steps of 0.02 in ln V), and the shape and atoms relaxed, the pressure changes by +1.13 and −1.01 GPa, which is a bulk modulus of 53.6 GPa. Each 1% of volume changes a by 0.28%, b by 0.39% and c by 0.32%.", "The r²SCAN gap changes by +147 meV when squeezed and by −144 meV when stretched, so dE/d ln V is −7.26 eV and dE/dP is 135.4 meV per GPa.", "The least direct gap changes by +138 meV when squeezed and by −136 meV when stretched, so its dE/d ln V is −6.84 eV and its dE/dP is 127.6 meV per GPa."]}, "run_times": {"this_property": ["r²SCAN relaxation in a fixed cell, 6 runs (14 atoms, 200 k-points): from 10 s (1 step) to 18 s (5 steps) on 16 vCPUs, summing to 81 s.", "r²SCAN single point with band energies, 3 runs (14 atoms, bands at 43 k-points): from 12 s (54 k-points) to 14 s (48 k-points) on 4 vCPUs (AMD EPYC), summing to 39 s.", "Together these used 24 vCPU-minutes."]}}